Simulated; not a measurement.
{"formula": "C14H14N4O3", "space_group": "P-1", "property": "relaxed structure and formation energy", "method": {"name": "r²SCAN+rVV10", "program": "dft", "known_error": "On molecular and organic crystals with hydrogen in our tests, none with a Hubbard U, it put 14 formation energies 0.1 eV per atom below their measured enthalpies, and made volumes 5% too small, on average. Its competing phases and elements may have used any of our builds. Put on one zero, their energies agreed within 0.13 meV per atom in nine of ten, but about one magnetic run in fifty ended in another state."}, "notes": ["The hull is built from a list of measured and predicted phases of these elements, in the same method. Most of those were relaxed by a learned potential and then loosely by DFT, which in a few left the potential's cell as it was.", "The formation energy leaves out zero-point energy, which matters with so much hydrogen, and in our tests those of compounds rich in N–H bonds lay 0.06 to 0.19 eV per atom below their measured enthalpies.", "The cohesive energy is relative to free atoms, and not to free molecules.", "An organic compound can lie far above the hull and still keep, since its bonds change only over high barriers.", "The groups are judged by their atoms' distances, and leave out bonds to metals.", "A label such as C1 counts that element's sites, in the structure's order.", "The formation energy is relative to graphite, H₂ molecules, O₂ molecules and N₂ molecules.", "Our list of phases has no other structure of this formula, so none was compared."], "caution": "Some of these results are doubtful; see the notes after them.", "values": {"formation_energy_eV_per_atom": -0.055, "energy_above_hull_meV_per_atom": 351, "cohesive_energy_eV_per_atom": 4.87, "band_gap_eV": 1.47, "gap_is_direct": false, "least_direct_gap_eV": 1.52, "density_g_per_cm3": 1.49, "volume_Å3_per_atom": 9.1, "magnetic_order": "none", "covalent_groups_of_non_metals_per_formula_unit": {"C14H14N4O3": 1}, "dimensions_of_bonding": 0, "is_polar": false, "nearest_neighbours_Å": {"H–N": 1.02, "C–H": 1.08, "O–N": 1.23, "N–N": 1.27, "C–O": 1.36, "C–C": 1.38}, "neighbours": {"C1": "1 O at 1.36 Å and 2 C at 1.39 and 1.41 Å", "C2, C5, C8, C9, C10, C11, C12 and C14": "1 H at 1.08 to 1.09 Å and 2 C at 1.38 to 1.40 Å (C–C–C 118 to 121°)", "C3, C4 and C7": "2 C at 1.38 to 1.41 Å and 1 N at 1.39 to 1.46 Å", "C6": "2 H at 1.09 and 1.10 Å (109° apart), 1 O at 1.44 Å and 1 C at 1.50 Å (O–C–C 108°)", "C13": "3 H at 1.09 Å and 1 C at 1.50 Å", "H1, H2, H3, H4, H6, H7, H8, H9, H10, H11, H12, H13 and H14": "1 C at 1.08 to 1.10 Å", "H5": "1 N at 1.02 Å, with 1 O to the side at 2.24 Å (N–H···O 101°)", "O1 and O3": "1 N at 1.23 Å", "O2": "2 C at 1.36 and 1.44 Å (117° apart)", "N1": "2 N at 1.27 and 1.32 Å (112° apart)", "N2": "1 H at 1.02 Å, 1 N at 1.32 Å and 1 C at 1.39 Å (N–N–C 122°)", "N3": "2 O at 1.23 Å (123° apart) and 1 C at 1.46 Å", "N4": "1 N at 1.27 Å and 1 C at 1.40 Å (N–N–C 114°)"}, "lowest_mixture_of_other_formulas": [{"formula": "C", "share_of_atoms": 0.371}, {"formula": "NH4CH2O2N", "space_group": "Ibam", "share_of_atoms": 0.314, "formation_energy_eV_per_atom": -0.731, "structure_is_from": "the Materials Project"}, {"formula": "NH3·H2O", "space_group": "Pbca", "share_of_atoms": 0.2, "formation_energy_eV_per_atom": -0.675}, {"formula": "NH3", "space_group": "P2_13", "share_of_atoms": 0.114, "formation_energy_eV_per_atom": -0.365, "structure_is_from": "the Materials Project"}], "energy_above_that_mixture_meV_per_atom": 351}, "structure": {"cell": {"a": 6.586, "b": 7.177, "c": 13.981, "alpha": 99.23, "beta": 101.98, "gamma": 91.65}, "sites": [["C", "2i", 0.0307, 0.1504, 0.2374], ["C", "2i", 0.0524, 0.6708, 0.3183], ["C", "2i", 0.0655, 0.6372, 0.2196], ["C", "2i", 0.0665, 0.1725, 0.3417], ["C", "2i", 0.1829, 0.0772, 0.1893], ["C", "2i", 0.2002, 0.8253, 0.915], ["C", "2i", 0.2211, 0.6299, 0.3887], ["C", "2i", 0.2371, 0.5632, 0.1869], ["C", "2i", 0.2542, 0.1251, 0.3957], ["C", "2i", 0.3698, 0.0283, 0.2439], ["C", "2i", 0.3961, 0.5563, 0.3578], ["C", "2i", 0.403, 0.5232, 0.258], ["C", "2i", 0.4089, 0.751, 0.9507], ["C", "2i", 0.4052, 0.0526, 0.3466], ["H", "2i", 0.0841, 0.2708, 0.6602], ["H", "2i", 0.0782, 0.7527, 0.9404], ["H", "2i", 0.1567, 0.0587, 0.1093], ["H", "2i", 0.201, 0.9778, 0.9413], ["H", "2i", 0.2234, 0.7182, 0.6567], ["H", "2i", 0.2381, 0.5383, 0.1086], ["H", "2i", 0.2802, 0.1465, 0.4758], ["H", "2i", 0.4064, 0.5978, 0.9288], ["H", "2i", 0.4523, 0.7825, 0.0316], ["H", "2i", 0.4872, 0.9704, 0.2058], ["H", "2i", 0.4498, 0.9857, 0.6109], ["H", "2i", 0.5296, 0.816, 0.9216], ["H", "2i", 0.4612, 0.5348, 0.7649], ["H", "2i", 0.5242, 0.5225, 0.4136], ["O", "2i", 0.0977, 0.3397, 0.9409], ["O", "2i", 0.1546, 0.7937, 0.8082], ["O", "2i", 0.2587, 0.2477, 0.8233], ["N", "2i", 0.0743, 0.7306, 0.517], ["N", "2i", 0.0906, 0.7542, 0.6137], ["N", "2i", 0.1085, 0.3138, 0.853], ["N", "2i", 0.2311, 0.6561, 0.491]], "relaxed_in": "r²SCAN+rVV10", "before_relaxation": {"source": "a measured one from the Crystallography Open Database", "space_group": "P-1", "cell": {"a": 6.775, "b": 7.548, "c": 14.047, "alpha": 99.06, "beta": 102.48, "gamma": 90.19}, "sites": [["C", "2i", 0.0378, 0.1544, 0.2396], ["C", "2i", 0.0517, 0.6753, 0.3213], ["C", "2i", 0.0638, 0.6441, 0.2236], ["C", "2i", 0.0678, 0.1748, 0.3425], ["C", "2i", 0.1888, 0.0838, 0.1943], ["C", "2i", 0.1898, 0.8201, 0.9135], ["C", "2i", 0.2158, 0.6323, 0.3909], ["C", "2i", 0.2299, 0.572, 0.1915], ["C", "2i", 0.2478, 0.1258, 0.3978], ["C", "2i", 0.3679, 0.0342, 0.2506], ["C", "2i", 0.3849, 0.5599, 0.3607], ["C", "2i", 0.3909, 0.5303, 0.2618], ["C", "2i", 0.3938, 0.7498, 0.9486], ["C", "2i", 0.3968, 0.0554, 0.3513], ["H", "2i", 0.0627, 0.2764, 0.6598], ["H", "2i", 0.089, 0.7591, 0.9376], ["H", "2i", 0.1701, 0.0696, 0.1259], ["H", "2i", 0.1895, 0.9476, 0.9383], ["H", "2i", 0.1969, 0.7224, 0.6532], ["H", "2i", 0.2329, 0.5523, 0.1248], ["H", "2i", 0.2686, 0.1401, 0.4663], ["H", "2i", 0.3911, 0.6227, 0.9261], ["H", "2i", 0.4296, 0.7732, 0.0195], ["H", "2i", 0.4688, 0.9863, 0.2199], ["H", "2i", 0.4824, 0.9778, 0.6114], ["H", "2i", 0.4919, 0.8082, 0.9226], ["H", "2i", 0.4951, 0.5182, 0.7575], ["H", "2i", 0.4946, 0.5313, 0.4074], ["O", "2i", 0.0961, 0.3279, 0.9359], ["O", "2i", 0.1436, 0.7896, 0.8077], ["O", "2i", 0.2554, 0.2471, 0.8215], ["N", "2i", 0.0739, 0.7289, 0.5184], ["N", "2i", 0.0888, 0.7525, 0.6155], ["N", "2i", 0.1079, 0.3072, 0.8495], ["N", "2i", 0.2262, 0.657, 0.4939]]}}, "measured": ["Measured at an unlisted temperature: a = 6.775 Å, b = 7.548 Å, c = 14.047 Å, α = 99.06°, β = 102.48° and γ = 90.19° (Melardi et al., Acta Crystallographica E, 2011; COD 2232919). The relaxed volume is 8.0% smaller. In the measured cell, the relaxed fractional coordinates put every atom but H within 0.12 Å of its measured place, and every H within 0.30 Å. A measured place of H is often rough, above all where it was found with X-rays, which hardly see H and put it too near the atom that it is bonded to."], "notes_on_the_results": {"notes": ["DFT reaches this structure both by itself and after a learned potential has taken the relaxation's first steps. No distortion of lower symmetry was looked for, except any that an order of spins or orbitals brings, so the crystal may be unstable against one.", "Its volume ends 8% smaller than in the measured structure from which it began. The calculation leaves out thermal and zero-point expansion.", "The strongest bonds, judged by their lengths, form separate C₁₄H₁₄O₃N₄ groups, and the shortest contact between those is H–H at 2.37 Å. Between atoms other than H it is O–O at 3.09 Å.", "No moments survive from a start with parallel spins.", "The band gap is indirect, from the zone-boundary point k = (0, 0, 0.5) to the zone-boundary point k = (0.5, 0, −0.5). The least direct gap lies at the zone-boundary point k = (0, 0, 0.5). Here k is in the reciprocal axes of the conventional cell.", "In our tests on crystals of molecules, so narrow a gap in r²SCAN+rVV10 was typically 25 to 40% narrower than HSE06's, which may itself be too narrow."]}, "run_times": {"relaxation_and_ground_state": ["The learned potential PET-MAD, first guess at the structure, which DFT may not use (70 atoms): 51 s on 4 vCPUs (AMD EPYC).", "r²SCAN+rVV10 single point, 2 runs (70 atoms, 18 k-points, spin-polarised): 11 to 20 s each on 16 vCPUs.", "r²SCAN+rVV10 relaxation, 4 runs (70 atoms): from 18 s (24 k-points, 2 steps) to 47 s (18 k-points, 14 steps) on 16 vCPUs (Intel Xeon), summing to 2.4 min.", "r²SCAN+rVV10 single point with band energies, 3 runs (70 atoms, 24 k-points): from 9 s (bands at 15 k-points) to 44 s (bands at 103 k-points) on 16 vCPUs, summing to 93 s.", "Together these used 74 vCPU-minutes."]}}